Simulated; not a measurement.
{"formula": "SrGaIrO6", "space_group": "P312", "property": "magnetic ground state among collinear orders", "method": {"name": "r²SCAN", "program": "The DFT code, and the DFT code for spin–orbit coupling, in r²SCAN's locally collinear form", "known_error": "On oxides and halides that come out as metals without a U in our tests, it told rightly whether a magnet has a net moment or is an antiferromagnet in 25 of 44, and gave moments to 32 of 38 that have no magnetic order. Its competing phases and elements may have used any of our builds. Put on one zero, their energies agreed within 0.13 meV per atom in nine of ten, but about one magnetic run in fifty ended in another state."}, "notes": ["The moments are spins alone, and a site's is that within a sphere whose radius is about 0.4 of its atom's shortest bond. That holds only a third to three quarters of a 4d or 5d ion's spin.", "The values with spin–orbit coupling rest on a further run, with no atom moved and the spins started along c. All the others leave it out.", "Without a U, r²SCAN can turn an insulating oxide or halide with moments into a metal.", "The magnetic orders were compared without spin–orbit coupling, which is strong on Ir, and can change which is lowest.", "r²SCAN can give a metal moments that are too large, or that the real one lacks, and can choose the wrong order."], "caution": "Some of these results are doubtful; see the notes after them.", "values": {"magnetic_order": "antiferromagnetic", "kind_of_order_is_decided_in_this_method": false, "net_moment_μB_per_formula_unit": 0.0, "site_moments_μB": {"Ir": [0.68, -0.68], "O": [0.14, -0.14, 0.11, -0.11, 0.05, -0.05]}, "with_spin_orbit": {"sizes_of_spin_moments_μB": {"Ir": 0.61}}, "without_it_on_the_same_k_points": {"sizes_of_spin_moments_μB": {"Ir": 0.69}}, "list_of_orders": [{"order": "the ground state's order (spins opposed in 2/3 of the Ir–Ir pairs at 5.15 Å and all at 5.35 Å)", "energy_meV_per_magnetic_atom": -20}, {"order": "spins opposed in 2/3 of the Ir–Ir pairs at 5.15 Å and half at 5.35 Å", "energy_meV_per_magnetic_atom": -16.5}, {"order": "spins opposed in 2/3 of the Ir–Ir pairs at 5.15 Å and none at 5.35 Å", "energy_meV_per_magnetic_atom": -12.8}, {"order": "parallel spins", "energy_meV_per_magnetic_atom": 0}]}, "structure": {"cell": {"a": 5.145, "c": 5.359}, "sites": [["Sr", "1a", 0, 0, 0], ["Ga", "1d", "1/3", "2/3", 0.5], ["Ir", "1f", "2/3", "1/3", 0.5], ["O", "6l", 0.3834, 0.0111, 0.699]], "relaxed_in": "r²SCAN", "starting_structure": "a calculated one from the Alexandria database"}, "ground_state": {"method": "r²SCAN", "program": "The DFT code, and the DFT code for spin–orbit coupling, in r²SCAN's locally collinear form", "energy_above_hull_meV_per_atom": 76}, "notes_on_the_results": {"notes": ["By their coarse meshes of k-points, the list's energies can be several meV off.", "The magnetic order is undecided, since the states that were compared may fill their orbitals differently. The values are for the one that ends lowest. Spins are opposed in 2/3 of the Ir–Ir pairs at 5.15 Å and in all at 5.36 Å. The spins form alternating (101) layers, 3.4 Å apart.", "This is the lowest state found from ten collinear starts. The list's distances and energies, per Ir, are from rougher runs with fewer k-points, on the structure relaxed from parallel spins. With the two compared states relaxed and with the full k-points, this state lies 25 meV per Ir below parallel spins. The list leaves out further states, from −8.9 up.", "This order drops a symmetry axis through the Ir ions, whose partly filled d level can then take a filling of its orbitals that parallel spins may have missed. So its difference from parallel spins may not be a coupling of the spins, and the order is in doubt.", "In its magnetic order, a distortion strains the crystal by up to 0.7% and shifts atoms by up to 0.02 Å, which is averaged out in the structure that is given.", "Spin–orbit coupling takes the ground state's density of states at the Fermi level from 0.40 to 0.27 per eV per atom. The states vary steeply with energy near the Fermi level, so their average can be far from the density at that level itself.", "The spins' common axis was held where it started, and another may be lower in energy.", "With spin–orbit coupling, Ir's spin density can point many ways within each atom, and r²SCAN has no unique form for that. The run with it takes the locally collinear form, which follows the spin's direction at each point. The gap and Ir's spin can depend strongly on that choice, and on the code. The projected form, which is the DFT code's default and takes only the spin along one axis, tends to give narrower gaps, and the multicollinear form wider ones. None is known to be the most accurate.", "The integral of the spin density's size, whatever its direction, is 1.69 μB per formula unit with the coupling and 1.82 without it."]}}